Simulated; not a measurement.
{"title": "The residual resistivity of TaN (rock salt) with Si on sites of Ta, 2.9 for each 100 of all its sites, which is 6% of its Ta sites", "composition, at.%": {"Ta": 47.1, "N": 50.0, "Si": 2.9}, "the perfect crystal": "TaN (rock salt), Fm-3m (225)", "series": ["The residual resistivity of TaN (rock salt) with Si on sites of Ta", "The residual resistivity of TaN (rock salt) with defects, about 3 for each 100 of all the crystal's sites", "The residual resistivity of nitrides with Si on sites of the other element, about 3 for each 100 of all the crystal's sites"], "method": "The Kubo–Greenwood formula, summed by our own script on the levels and velocities of plane-wave PAW DFT in VASP 6.6.1, in r²SCAN, PBEsol and LDA, all on structures that PBEsol relaxed at 520 eV on 2×2×2 k-points. Each method has one self-consistent run on each cell, on 8 other inequivalent k-points, at 400 eV, with a Gaussian smearing of 0.1 eV and the PBE PAW datasets N, Si and Ta. The runs have no spin, and no moments were tried. A periodic cell conducts perfectly by itself, so each one's conductivity, as a mean over directions, was summed with an added scattering rate η of 0.1 to 0.5 eV (a Lorentzian's half width), and fitted to 1/(ρ + aη) + cη. The result is the cells' mean ρ, and the extrapolation is our own. The atoms are at rest, so it leaves out phonons, as well as grain boundaries, surfaces, spin–orbit coupling and localisation beyond the cell.", "structures found by": "Three supercells of different shapes each had 104 Ta and 104 N sites. In each, 6 random Ta atoms were replaced by Si. Each cell was shaken and relaxed on the learned potential PET-MAD, and PBEsol then relaxed its atoms and its cell. The disorder is frozen in, and wasn't annealed. We didn't calculate whether the crystal would hold so much, or would hold it in this form, so a real film may instead have other defects, clusters or a second phase.", "our tests": "We compared about 680 of our results with about 3 defects for each 100 sites, in PBEsol, with the dilute limit by another method and program, which they needn't match exactly. In hosts with ample carriers, about 530 defects with no spin gave a median of 0.99 times that limit, with four fifths between 0.78 and 1.22 times, and all between 0.3 and 2.5. Another 70 weak scatterers, whose limit is under 5 µΩ·cm, gave 0.8 to 2.3 times, and 34 that were run with spin 0.2 to 1.9. In semimetals and other hosts with few carriers, 46 gave 0.1 to 3.3 times. That leaves out the cases that we call unresolved and ten whose guests lay in another place, and no larger amount was compared. The functionals share these errors, so their spread is no bound on them.", "lab check": "This method narrowly passed its lab check on crystals. r²SCAN (or PBEsol, for three with moments) was off by a factor of 1.32 on average, where our limit for passing is 1.35, against the measured residual resistivities of 21 crystals with 2 to 26% of vacancies or solutes. It gave 0.6 to 1.3 times the measured value, but 3.5 times for one nitride whose perfect crystal is unstable. It put in the right order all ten pairs that differ only in amount, and whose measured values differ by over 20%. None had interstitials or exchanged atoms, and none was of NiAl, TiN, Ru, Mo, Rh or Ir.", "doubts": ["Some of these results are doubtful; see the notes after them."], "the methods' range, as % of their mean": 9, "each element's rough share of the states at the Fermi level within the atoms' spheres, in r²SCAN, %": {"Ta": 87, "N": 13, "Si": 1}, "the first cell": {"vectors, Å": [[10.826, 6.602, -0.023], [-6.455, 8.76, -6.525], [-4.34, 6.582, 10.93]], "atoms, Å": [["N", -2.16, 4.32, 0.29], ["N", -4.28, 11.04, -4.26], ["N", -2.14, 13.18, -4.18], ["N", 6.6, 7.11, 2.14], ["N", 8.53, 9.01, 2.19], ["N", -0.28, 4.32, 2.16], ["N", 2.19, 11.08, -2.26], ["N", 4.35, 13.1, -2.48], ["N", -4.28, 8.79, -2.21], ["N", 0.0, 6.69, 0.06], ["N", 2.15, 8.64, 0.1], ["N", 4.39, 11.1, 0.08], ["N", -4.31, 6.48, 0.16], ["N", 2.25, 6.61, 2.08], ["N", 4.72, 8.85, 2.09], ["N", 6.63, 10.86, 2.16], ["N", -2.19, 6.24, 2.13], ["N", -3.99, 13.18, -2.15], ["N", 4.31, 6.36, 4.37], ["N", 6.51, 8.8, 4.08], ["N", -2.12, 4.41, 4.07], ["N", -2.13, 11.29, -2.24], ["N", -0.18, 13.14, -2.16], ["N", 2.22, 15.45, -2.15], ["N", -6.47, 10.86, -2.23], ["N", -2.18, 8.73, 0.07], ["N", 0.03, 11.0, 0.28], ["N", 2.21, 13.02, -0.02], ["N", 4.33, 15.5, 0.05], ["N", -4.36, 10.86, 0.1], ["N", 0.08, 9.01, 2.12], ["N", 1.92, 10.99, 2.18], ["N", 4.34, 13.05, 2.02], ["N", -4.3, 8.85, 2.15], ["N", -0.08, 6.49, 4.51], ["N", 2.12, 8.71, 4.47], ["N", 4.38, 10.99, 4.38], ["N", -4.36, 6.45, 4.53], ["N", -4.3, 15.34, -0.05], ["N", 4.36, 8.59, 6.38], ["N", 6.5, 11.08, 6.72], ["N", -2.18, 6.48, 6.5], ["N", -2.1, 13.13, -0.34], ["N", 0.03, 15.44, -0.12], ["N", 2.16, 17.44, 0.17], ["N", -6.44, 13.29, 0.07], ["N", -1.92, 10.87, 2.2], ["N", 0.0, 12.82, 2.23], ["N", 2.15, 15.42, 2.29], ["N", -6.43, 10.83, 2.16], ["N", -2.14, 8.88, 4.43], ["N", -0.01, 10.88, 4.09], ["N", 2.17, 13.08, 4.37], ["N", 4.39, 15.45, 4.39], ["N", -4.33, 10.79, 4.38], ["N", 0.06, 8.89, 6.45], ["N", 2.16, 11.11, 6.57], ["N", 4.36, 13.04, 6.43], ["N", -4.36, 8.88, 6.5], ["N", -6.52, 15.21, 2.33], ["N", 2.16, 8.91, 8.87], ["N", 4.28, 11.08, 8.72], ["N", 6.49, 13.0, 8.88], ["N", -4.35, 13.31, 2.24], ["N", -2.19, 15.4, 2.3], ["N", 0.04, 17.37, 2.09], ["N", -8.64, 13.21, 2.09], ["N", -2.16, 13.3, 4.25], ["N", 0.04, 15.31, 4.25], ["N", 2.14, 17.5, 4.72], ["N", -6.46, 13.3, 4.41], ["N", -2.25, 10.9, 6.63], ["N", 0.06, 13.25, 6.64], ["N", 2.1, 15.74, 6.64], ["N", -6.78, 10.93, 6.62], ["N", -2.16, 8.89, 8.8], ["N", -0.08, 10.86, 8.62], ["N", 2.2, 13.26, 8.79], ["N", 4.34, 15.49, 8.74], ["N", -4.36, 10.81, 8.7], ["N", -6.48, 17.71, 4.32], ["N", 6.51, 4.34, 0.01], ["N", 8.64, 6.55, -0.1], ["N", 0.07, 2.3, -0.08], ["N", -4.3, 15.25, 4.34], ["N", -2.22, 17.59, 4.23], ["N", 0.08, 19.76, 4.69], ["N", -8.64, 15.21, 4.35], ["N", -4.25, 13.32, 6.58], ["N", -2.21, 15.3, 6.69], ["N", 0.15, 17.72, 6.58], ["N", -4.41, 6.4, -4.34], ["N", 2.2, 6.72, -2.27], ["N", 4.32, 8.71, -2.28], ["N", 6.48, 11.04, -2.49], ["N", -2.15, 6.75, -2.25], ["N", 2.17, 4.25, 0.08], ["N", 4.3, 6.75, 0.02], ["N", 6.55, 8.82, 0.22], ["N", -2.18, 8.69, -4.28], ["N", 0.07, 11.18, -4.23], ["N", 2.52, 13.11, -4.36], ["N", 4.41, 14.96, -4.3], ["N", 0.03, 8.66, -2.26], ["Si", 4.46, 13.08, -4.36], ["Si", 6.61, 8.95, 2.14], ["Si", -2.19, 4.34, 2.19], ["Si", -2.09, 13.19, -2.24], ["Si", -0.01, 10.93, 2.18], ["Si", 2.13, 17.63, 6.58], ["Ta", 6.5, 8.88, -2.11], ["Ta", -6.47, 8.84, -6.39], ["Ta", 2.2, 2.07, 0.07], ["Ta", 4.33, 4.55, -0.1], ["Ta", 6.47, 6.58, 0.08], ["Ta", 8.75, 8.72, -0.01], ["Ta", -0.01, 8.93, -4.41], ["Ta", 2.21, 10.92, -4.47], ["Ta", -2.19, 4.45, -2.09], ["Ta", 0.02, 6.47, -2.16], ["Ta", 2.16, 8.89, -2.05], ["Ta", 4.35, 10.93, -2.09], ["Ta", 0.0, 4.49, -0.05], ["Ta", 2.15, 6.46, -0.07], ["Ta", 4.34, 8.89, -0.05], ["Ta", 6.53, 10.96, -0.15], ["Ta", -0.02, 2.1, 2.13], ["Ta", 2.03, 4.45, 2.25], ["Ta", 4.48, 6.64, 2.18], ["Ta", -4.34, 8.88, -4.4], ["Ta", -2.08, 10.92, -4.41], ["Ta", 0.12, 13.33, -4.34], ["Ta", 2.22, 15.29, -4.38], ["Ta", -4.31, 6.58, -2.06], ["Ta", -2.1, 8.96, -2.11], ["Ta", 0.0, 10.91, -2.07], ["Ta", 2.17, 13.26, -2.21], ["Ta", 4.38, 15.26, -2.13], ["Ta", -2.15, 6.51, -0.08], ["Ta", 0.0, 8.87, -0.1], ["Ta", 2.21, 10.85, -0.02], ["Ta", 4.37, 13.26, -0.15], ["Ta", 0.0, 6.59, 2.25], ["Ta", 2.29, 8.8, 2.24], ["Ta", 4.19, 10.91, 2.23], ["Ta", 0.08, 4.34, 4.35], ["Ta", 2.07, 6.56, 4.27], ["Ta", 4.3, 8.77, 4.22], ["Ta", 6.56, 10.9, 4.52], ["Ta", -4.28, 11.02, -2.06], ["Ta", 0.05, 15.35, -2.31], ["Ta", 2.2, 17.61, -2.06], ["Ta", -4.36, 8.64, -0.02], ["Ta", -2.17, 10.98, -0.04], ["Ta", 0.04, 13.21, 0.05], ["Ta", 2.19, 15.23, 0.09], ["Ta", -4.33, 6.65, 2.33], ["Ta", -2.11, 8.62, 2.24], ["Ta", 2.15, 13.22, 2.16], ["Ta", 4.32, 15.23, 2.2], ["Ta", -2.22, 6.61, 4.3], ["Ta", -0.01, 8.64, 4.26], ["Ta", 2.17, 10.89, 4.38], ["Ta", 4.34, 13.24, 4.23], ["Ta", -2.17, 4.3, 6.43], ["Ta", -0.02, 6.71, 6.7], ["Ta", 2.24, 8.85, 6.66], ["Ta", 4.34, 10.82, 6.54], ["Ta", -6.54, 11.09, -0.06], ["Ta", -4.25, 13.1, 0.05], ["Ta", -2.12, 15.22, 0.11], ["Ta", 0.03, 17.64, -0.08], ["Ta", -4.26, 11.07, 2.24], ["Ta", -2.17, 13.15, 2.09], ["Ta", -0.03, 15.19, 2.08], ["Ta", 2.18, 17.61, 2.36], ["Ta", -4.27, 8.6, 4.33], ["Ta", -2.17, 11.09, 4.43], ["Ta", -0.01, 13.09, 4.42], ["Ta", 2.2, 15.31, 4.5], ["Ta", -4.34, 6.67, 6.72], ["Ta", -2.13, 8.69, 6.61], ["Ta", -0.04, 11.05, 6.42], ["Ta", 2.22, 13.35, 6.58], ["Ta", 4.25, 15.3, 6.56], ["Ta", -2.21, 6.67, 8.69], ["Ta", 0.0, 8.67, 8.64], ["Ta", 2.07, 11.06, 8.78], ["Ta", 4.37, 13.27, 8.61], ["Ta", -6.48, 13.02, 2.27], ["Ta", -4.37, 15.49, 2.15], ["Ta", -2.13, 17.62, 2.05], ["Ta", 0.04, 19.6, 2.36], ["Ta", -6.52, 11.03, 4.38], ["Ta", -4.3, 13.02, 4.4], ["Ta", -2.13, 15.46, 4.5], ["Ta", -0.03, 17.56, 4.34], ["Ta", -4.44, 11.07, 6.52], ["Ta", -2.1, 13.12, 6.47], ["Ta", -0.04, 15.4, 6.45], ["Ta", -4.31, 8.62, 8.68], ["Ta", -2.22, 11.1, 8.83], ["Ta", 0.03, 13.06, 8.8], ["Ta", -8.61, 13.03, 4.3], ["Ta", -6.48, 15.5, 4.48], ["Ta", -4.35, 17.47, 4.51], ["Ta", -2.09, 19.73, 4.4], ["Ta", -6.38, 13.05, 6.55]]}, "notes_on_the_results": {"doubts": ["The perfect crystal should give zero, but gives 15 µΩ·cm in r²SCAN, 14 µΩ·cm in PBEsol and 13 µΩ·cm in LDA, as the fit can take low transitions between a crystal's own bands for scattering, and a distorted host may truly scatter. This value may be too high by about as much.", "Even with no defects, the shaken crystal's atoms ended 0.14 Å (rms) from the sites that another functional gave, so the host is unstable, or its structure depends on the functional. Its own distortion is in these values and in the perfect crystal's.", "In a test in PBEsol, a small cell of this perfect crystal distorted by itself, so part of the value may come from the host's own distortion. "]}, "run_times": ["relaxations with the learned potential PET-MAD, and not DFT, 4 runs (208 atoms): 51 to 127 s each on 4 vCPUs (AMD EPYC, Intel Xeon).", "PBEsol relaxation, in VASP, 9 runs (208 atoms): 1,986 to 4,159 s each on 32 vCPUs (AMD EPYC).", "r²SCAN single point with optical matrix elements, in VASP, 6 runs (208 atoms): 1,016 to 1,878 s each on 32 vCPUs (AMD EPYC, Intel Xeon).", "PBEsol single point with optical matrix elements, in VASP, 6 runs (208 atoms): 752 to 1,393 s each on 32 vCPUs (AMD EPYC, Intel Xeon).", "LDA single point with optical matrix elements, in VASP, 6 runs (208 atoms): 778 to 1,814 s each on 32 vCPUs (AMD EPYC, Intel Xeon)."]}